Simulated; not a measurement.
{"formula": "GdScO3", "space_group": "Pnma", "property": "cell", "units": {"volume": "Å³ per atom", "a": "Å", "b": "Å", "c": "Å"}, "notes": ["The measured volume is a single paper's, mostly at room temperature, and other papers' can differ from it by 1 or 2%.", "A calculated cell leaves out zero-point and thermal expansion, unless its method names them.", "The starting structure is a measured one from the Crystallography Open Database, with 20 atoms in the primitive cell.", "Each ground state has the lowest of a few collinear magnetic orders, which needn't be the real crystal's.", "A method without structure_from relaxed the crystal itself. Its time sums all of its runs on this crystal, with any search of magnetic orders. A method with structure_from starts from that ground state, whose runs its time leaves out, and so does one with relaxed_again_from, which then relaxes the crystal by its own method. Runs on elements and free atoms, which many crystals share, are mostly left out too. Machines differ, so like runs' times can differ severalfold. K-points are counted before symmetry."], "calculated": {"the local density approximation": [{"method": "LDA", "program": "our DFT code", "values": {"volume": 11.94, "a": 5.671, "b": 7.807, "c": 5.395}, "magnetic_order": "antiferromagnetic", "vCPU_hours": 1.3, "longest_run": "Our DFT code, LDA single point (20 atoms, 180 k-points, spin-polarised): 67 s on 16 vCPUs (Intel Xeon)"}], "GGAs": [{"method": "AM05", "program": "VASP 6.6.1", "values": {"volume": 12.35, "a": 5.719, "b": 7.919, "c": 5.452}, "magnetic_order": "antiferromagnetic"}, {"method": "BLYP", "program": "our DFT code", "values": {"volume": 13.12, "a": 5.824, "b": 8.104, "c": 5.561}, "magnetic_order": "antiferromagnetic", "vCPU_hours": 1.1, "longest_run": "Our DFT code, BLYP single point (20 atoms, 150 k-points, spin-polarised): 66 s on 4 vCPUs (AMD EPYC)"}, {"method": "PBE", "program": "VASP 6.6.1", "values": {"volume": 12.76, "a": 5.775, "b": 8.016, "c": 5.512}, "magnetic_order": "antiferromagnetic"}, {"method": "PBE", "program": "our DFT code", "values": {"volume": 12.75, "a": 5.775, "b": 8.016, "c": 5.51}, "magnetic_order": "antiferromagnetic", "vCPU_hours": 1.1, "longest_run": "Our DFT code, PBE single point (20 atoms, 150 k-points, spin-polarised): 64 s on 4 vCPUs (AMD EPYC)"}, {"method": "PBEsol", "program": "our DFT code", "values": {"volume": 12.3, "a": 5.717, "b": 7.899, "c": 5.446}, "magnetic_order": "antiferromagnetic", "vCPU_hours": 0.85, "longest_run": "Our DFT code, PBEsol single point (20 atoms, 150 k-points, spin-polarised): 56 s on 4 vCPUs (AMD EPYC)"}, {"method": "PBEsol", "program": "VASP 6.6.1", "values": {"volume": 12.3, "a": 5.717, "b": 7.9, "c": 5.447}, "magnetic_order": "antiferromagnetic"}, {"method": "revPBE", "program": "our DFT code", "values": {"volume": 13.01, "a": 5.804, "b": 8.086, "c": 5.544}, "magnetic_order": "antiferromagnetic", "vCPU_hours": 0.96, "longest_run": "Our DFT code, revPBE single point (20 atoms, 150 k-points, spin-polarised): 85 s on 4 vCPUs (Intel Xeon)"}, {"method": "RPBE", "program": "our DFT code", "values": {"volume": 13.1, "a": 5.815, "b": 8.111, "c": 5.556}, "magnetic_order": "antiferromagnetic", "vCPU_hours": 1.5, "longest_run": "Our DFT code, RPBE single point (20 atoms, 150 k-points, spin-polarised): 76 s on 16 vCPUs (AMD EPYC)"}], "GGAs with dispersion forces": [{"method": "BEEF-vdW", "program": "VASP 6.6.1", "values": {"volume": 12.91, "a": 5.798, "b": 8.043, "c": 5.538}, "magnetic_order": "antiferromagnetic"}, {"method": "optB86b-vdW", "program": "VASP 6.6.1", "values": {"volume": 12.49, "a": 5.751, "b": 7.934, "c": 5.476}, "magnetic_order": "antiferromagnetic"}, {"method": "optB88-vdW", "program": "VASP 6.6.1", "values": {"volume": 12.61, "a": 5.768, "b": 7.959, "c": 5.493}, "magnetic_order": "antiferromagnetic"}, {"method": "PBE+D3", "program": "our DFT code", "values": {"volume": 12.48, "a": 5.744, "b": 7.938, "c": 5.473}, "magnetic_order": "antiferromagnetic", "vCPU_hours": 1.2, "longest_run": "Our DFT code, PBE+D3 single point (20 atoms, 150 k-points, spin-polarised): 71 s on 16 vCPUs (AMD EPYC)"}, {"method": "rev-vdW-DF2", "program": "VASP 6.6.1", "values": {"volume": 12.53, "a": 5.755, "b": 7.942, "c": 5.481}, "magnetic_order": "antiferromagnetic"}, {"method": "revPBE+D3", "program": "our DFT code", "values": {"volume": 12.46, "a": 5.744, "b": 7.932, "c": 5.471}, "magnetic_order": "antiferromagnetic", "vCPU_hours": 0.98, "longest_run": "Our DFT code, revPBE+D3 single point (20 atoms, 150 k-points, spin-polarised): 83 s on 4 vCPUs (Intel Xeon)"}, {"method": "rVV10", "program": "VASP 6.6.1", "values": {"volume": 12.85, "a": 5.803, "b": 8.007, "c": 5.53}, "magnetic_order": "antiferromagnetic"}, {"method": "vdW-DF-cx", "program": "VASP 6.6.1", "values": {"volume": 12.38, "a": 5.735, "b": 7.907, "c": 5.459}, "magnetic_order": "antiferromagnetic"}, {"method": "vdW-DF2", "program": "VASP 6.6.1", "values": {"volume": 13.34, "a": 5.866, "b": 8.127, "c": 5.595}, "magnetic_order": "antiferromagnetic"}, {"method": "vdW-DF3-opt2", "program": "VASP 6.6.1", "values": {"volume": 12.47, "a": 5.748, "b": 7.928, "c": 5.473}, "magnetic_order": "antiferromagnetic"}], "meta-GGAs": [{"method": "LAK", "program": "VASP 6.6.1", "values": {"volume": 12.83, "a": 5.796, "b": 8.009, "c": 5.526}, "magnetic_order": "antiferromagnetic"}, {"method": "r²SCAN", "program": "our DFT code", "values": {"volume": 12.51, "a": 5.75, "b": 7.944, "c": 5.479}, "magnetic_order": "antiferromagnetic", "vCPU_hours": 1.8, "longest_run": "Our DFT code, r²SCAN single point (20 atoms, 150 k-points, spin-polarised): 81 s on 16 vCPUs (Intel Xeon)"}, {"method": "r²SCAN", "program": "VASP 6.6.1", "values": {"volume": 12.5, "a": 5.747, "b": 7.942, "c": 5.478}, "magnetic_order": "antiferromagnetic"}, {"method": "r²SCAN", "program": "ABINIT 10.8.3", "values": {"volume": 12.63, "a": 5.769, "b": 7.961, "c": 5.499}, "magnetic_order": "antiferromagnetic"}, {"method": "r²SCAN+D3", "program": "our DFT code", "values": {"volume": 12.39, "a": 5.735, "b": 7.911, "c": 5.462}, "magnetic_order": "antiferromagnetic", "vCPU_hours": 1.8, "longest_run": "Our DFT code, r²SCAN+D3 single point (20 atoms, 150 k-points, spin-polarised): 48 s on 16 vCPUs (AMD EPYC)"}, {"method": "r²SCAN+D4", "program": "our DFT code", "values": {"volume": 12.42, "a": 5.737, "b": 7.922, "c": 5.466}, "magnetic_order": "antiferromagnetic", "vCPU_hours": 1.6, "longest_run": "Our DFT code, r²SCAN+D4 single point with band energies (20 atoms, 150 k-points, bands at 74 k-points, spin-polarised): 50 s on 16 vCPUs (AMD EPYC)"}, {"method": "r²SCAN+rVV10", "program": "our DFT code", "values": {"volume": 12.41, "a": 5.739, "b": 7.913, "c": 5.464}, "magnetic_order": "antiferromagnetic", "vCPU_hours": 1.6, "longest_run": "Our DFT code, r²SCAN+rVV10 single point (40 atoms, 16 k-points, spin-polarised, light settings): 57 s on 16 vCPUs (AMD EPYC)"}], "hybrid functionals": [{"method": "B3LYP", "program": "our DFT code", "values": {"volume": 12.81, "a": 5.783, "b": 8.024, "c": 5.523}, "magnetic_order": "antiferromagnetic, undecided", "vCPU_hours": 5.1, "longest_run": "Our DFT code, B3LYP single point (20 atoms, 18 k-points, spin-polarised): 3.3 min on 16 vCPUs (AMD EPYC)"}, {"method": "HSE06", "program": "our DFT code", "values": {"volume": 12.5, "a": 5.738, "b": 7.953, "c": 5.477}, "magnetic_order": "antiferromagnetic, undecided", "vCPU_hours": 4.7, "longest_run": "Our DFT code, HSE06 single point (20 atoms, 18 k-points, spin-polarised): 3.0 min on 16 vCPUs (Intel Xeon)"}, {"method": "HSE06+D3", "program": "our DFT code", "values": {"volume": 12.16, "a": 5.699, "b": 7.856, "c": 5.429}, "magnetic_order": "antiferromagnetic", "vCPU_hours": 5.9, "longest_run": "Our DFT code, HSE06+D3 relaxation (20 atoms, 18 k-points, spin-polarised, 6 steps): 4.3 min on 16 vCPUs (Intel Xeon)"}, {"method": "HSEsol", "program": "our DFT code", "values": {"volume": 12.19, "a": 5.699, "b": 7.875, "c": 5.435}, "magnetic_order": "antiferromagnetic", "vCPU_hours": 6.7, "longest_run": "Our DFT code, HSEsol relaxation (20 atoms, 18 k-points, spin-polarised, 6 steps): 6.1 min on 16 vCPUs (AMD EPYC)"}, {"method": "PBE0", "program": "our DFT code", "values": {"volume": 12.5, "a": 5.739, "b": 7.951, "c": 5.478}, "magnetic_order": "antiferromagnetic, undecided", "vCPU_hours": 4.3, "longest_run": "Our DFT code, PBE0 relaxation (20 atoms, 18 k-points, spin-polarised, 4 steps): 1.9 min on 16 vCPUs (Intel Xeon)"}, {"method": "r²SCAN0", "program": "our DFT code", "values": {"volume": 12.39, "a": 5.73, "b": 7.914, "c": 5.464}, "magnetic_order": "antiferromagnetic, undecided", "vCPU_hours": 5.7, "longest_run": "Our DFT code, r²SCAN0 relaxation (20 atoms, 18 k-points, spin-polarised, 5 steps): 3.0 min on 16 vCPUs (Intel Xeon)"}, {"method": "r²SCANh", "program": "our DFT code", "values": {"volume": 12.46, "a": 5.741, "b": 7.933, "c": 5.473}, "magnetic_order": "antiferromagnetic", "vCPU_hours": 4.5, "longest_run": "Our DFT code, r²SCANh single point (20 atoms, 18 k-points, spin-polarised): 3.1 min on 16 vCPUs (AMD EPYC)"}]}, "without_a_value": [{"methods": ["SCAN in VASP"], "why": "Our set-up doesn't run it."}, {"methods": ["revTPSS in VASP"], "why": "Our set-up doesn't run it."}, {"methods": ["MS2 in VASP"], "why": "Our set-up doesn't run it."}, {"methods": ["r²SCAN-L in VASP"], "why": "Our set-up doesn't run it."}, {"methods": ["OFR2 in VASP"], "why": "Our set-up doesn't run it."}]}